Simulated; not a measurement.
{"formula": "CaAu6Ga", "space_group": "P4/mmm", "property": "optical response and colour of a metal", "method": {"name": "r²SCAN", "program": "dft", "known_error": "In our tests on 21 metals, its reflectance near 633 nm missed the measured one by 4 percentage points in the median, but by 19 to 28 in copper, TiN and AuAl₂, and in an earlier test by 38 in VN."}, "notes": ["The spectrum is that of independent particles, without local fields or spin–orbit coupling. The free electrons' damping isn't calculated, but taken as 0.1 eV. The transitions between bands are smeared by 0.1 eV, and their lifetimes, which would smooth peaks and dips, are left out.", "A reflectance is a flat surface's at normal incidence, and the colour is that of its mirror reflection in daylight. They and ε are means over polarisations. The film is free-standing and has that mean ε, and the sunlight is AM1.5G. The sphere is far smaller than the wavelength, and a value for a range is a mean over photon energy.", "r²SCAN puts the filled d bands of Au too high, so any transitions from them begin too low, in a true metal by some tenths of an eV.", "The lowest plasmon is taken as the first energy at which ε₁ rises through zero with an ε₂ under 2, or under 5 if that zero is sharp."], "values": {"unscreened_plasma_energy_of_free_electrons_eV": 4.92, "least_unscreened_plasma_energy_over_polarisations_eV": 4.04, "polarisation_of_plasmon_and_onset": "across c", "lowest_plasmon_eV": null, "interband_onset_eV": null, "reflectance_percent": {"450 nm": 52, "550 nm": 66, "633 nm": 72, "650 nm": 73}, "permittivity_at_633_nm": {"ε1": -14, "ε2": 13}, "interband_ε2": {"0.5 eV": 72, "0.75 eV": 58, "1 eV": 58, "1.25 eV": 33, "1.5 eV": 22, "2 eV": 12, "3 eV": 7.7, "5 eV": 5.3}, "plasmonic_quality_−ε1/ε2_at_633_nm": 1.1, "colour_CIELAB": {"L*": 85, "a*": 0, "b*": 13, "C*": 13}, "sunlight_absorbed_by_an_opaque_piece_percent": 31, "daylight_through_a_10_nm_film_percent": 35, "width_of_hyperbolic_range_eV": 0.0, "absorption_of_a_small_sphere_in_water_um2_per_um3": {"400 to 700 nm": 25, "700 to 1350 nm": 3.9}, "mean_interband_ε2_from_800_to_2500_nm": 47}, "structure": {"cell": {"a": 3.967, "c": 10.293}, "sites": [["Ca", "1a", 0, 0, 0], ["Au", "2h", 0.5, 0.5, 0.1285], ["Au", "4i", 0, 0.5, 0.3278], ["Ga", "1b", 0, 0, 0.5]], "relaxed_in": "r²SCAN", "starting_structure": "a calculated one from the Alexandria database"}, "ground_state": {"method": "r²SCAN", "program": "dft", "energy_above_hull_meV_per_atom": 61, "magnetic_order": "none"}, "notes_on_the_results": {"notes": ["The free electrons' plasma energy is 4.92 eV (5.3 across c and 4.0 along c). The plasmon is given for light polarised across c, where the crystal conducts best. That polarisation's ε₁ first rises through zero at 6.56 eV, but with an ε₂ of 3.4 that is too damped to count as a plasmon. With such a loss a zero counts only if its width is under a fifth of its energy, and this one's width is more than that energy. That polarisation has no plasmon up to 22 eV.", "For light polarised across c, the ε₂ of the transitions between bands is already over 1 at 0.3 eV, the lowest energy that is looked at, so no onset is given.", "At 633 nm, by axis, ε is −11 + 14i across c and −19 + 12i along c. Depending on the polarisation, it reflects 68% across c and 80% along c, a contrast of 12 points.", "The absorption of a small sphere of it in water has no strong, clear peak between 0.5 and 5 eV, but rises to 80 μm² per μm³ by 5 eV. The sphere's plasmon needs ε₁ near −3.5 and a small ε₂.", "From 6.56 eV to 6.96 eV, ε₁ is negative for one polarisation and positive for another, and that is the widest of several such stretches. But to count as hyperbolic it has to be larger in size than ε₂ in both, and no such range is 0.05 eV wide. Within that stretch it comes nearest at 6.84 eV, where ε is 0.08 + 3.5i across c and −0.63 + 3.3i along c."]}, "run_times": {"this_property": ["r²SCAN single point with independent-particle optics (8 atoms, 384 k-points, 192-point k-mesh for the optics, 122 bands, k·p interpolation between the k-points): 93 s on 4 vCPUs (Intel Xeon)."]}}